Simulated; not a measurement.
{"formula": "TlPb2Br5", "space_group": "I4/mcm", "property": "refractive index and optical absorption", "method": {"name": "r²SCAN+rVV10 by independent particles, moved to HSE06's gap, without excitons, local fields, phonons or spin–orbit coupling", "program": "dft", "known_error": "In our tests on 54 crystals with direct gaps over 1.2 eV, it missed the refractive index measured below the gap by 3% on average, while Abbe numbers were about a quarter too high, and absorption near the edge was often only half the measured."}, "notes": ["If p, d or f levels of Tl and Pb form a band edge, spin–orbit coupling mixes them, which can shrink the spread between polarisations.", "The onsets share the error of HSE06's gap. In our tests on ten halides of Tl or Pb, HSE06 without spin–orbit coupling missed the measured gap by 0.3 eV on average, either way.", "In our tests on five halides of Tl or Pb, HSE06's gap with the coupling was 0.4 to 1.0 eV narrower than the measured one.", "Coordinates of k are in the reciprocal axes of the conventional cell.", "The remaining notes are on the crystal's structure and ground state.", "Without spin–orbit coupling, the gap in r²SCAN+rVV10 of a halide of Tl or Pb is typically about 10% too narrow.", "With spin–orbit coupling a gap in r²SCAN+rVV10 is usually too narrow, so it needn't be nearer the real one than the gap without."], "caution": "Some of these results are doubtful; see the notes after them.", "structure": {"cell": {"a": 8.361, "c": 14.043}, "sites": [["Tl", "4a", 0, 0, 0.25], ["Pb", "8h", 0.1623, 0.6623, 0], ["Br", "4c", 0, 0, 0], ["Br", "16l", 0.155, 0.655, 0.3593]], "relaxed_in": "r²SCAN+rVV10", "starting_structure": "a calculated one from the Open Quantum Materials Database"}, "values": {"refractive_index_at_long_wavelengths": 2.36, "electronic_permittivity": 5.58, "refractive_index_at_589_nm": 2.5, "refractive_index_at_589_nm_by_polarisation": {"across c": 2.52, "along c": 2.45}, "birefringence_at_long_wavelengths": 0.061, "birefringence_at_589_nm": 0.075, "abbe_number": 14, "onset_of_direct_absorption_at_1_per_μm_eV": 3.77, "onset_above_band_gap_eV": 0.05, "onset_of_direct_absorption_at_10_per_μm_eV": 3.98, "direct_absorption_at_589_nm_per_μm": 0, "efficiency_of_an_ideal_solar_cell_0.5_μm_thick_by_direct_absorption_percent": 0.3}, "ground_state": {"method": "r²SCAN+rVV10", "program": "dft", "energy_above_hull_meV_per_atom": 0, "magnetic_order": "none"}, "notes_on_the_results": {"notes": ["Every transition is moved up by 0.41 eV, which makes the least direct gap 3.77 eV, as in HSE06. The band gap in HSE06 is 3.72 eV, and without phonons nothing is absorbed between the two.", "The transition across r²SCAN+rVV10's least direct gap, at a point near k = (0.63, 0.36, 0), is allowed: its Kane energy 2|p|²/m is 1.94 eV, as a mean over polarisations (2.9 across c and 0.00 along c).", "Some polarisation reaches 1 per μm at 3.77 eV, and at 3.95 eV all of them do, a spread of 0.18 eV. By axis, it is first reached at 3.77 eV across c and 3.95 eV along c.", "Up to 11 eV, the mean ε₂, smoothed by 0.1 eV, has peaks of 14 at 5.1 eV and 4.7 at 10.3 eV.", "Spin–orbit coupling, which is left out, narrows the least direct gap by 0.51 eV, and may move the onsets by as much. A solar cell's efficiency could be far from this one."]}, "run_times": {"this_property": ["HSE06 single point with band energies (16 atoms, 16 k-points, bands at 5 k-points): 31 s on 16 vCPUs (Intel Xeon).", "r²SCAN+rVV10 single point with independent-particle optics (16 atoms, 32 k-points, 162 bands, k·p interpolation between the k-points): 2.5 min on 4 vCPUs (Intel Xeon).", "r²SCAN+rVV10 single point with independent-particle optics (16 atoms, 32 k-points, 1 k-point for the optics, 36 empty bands): 64 s on 4 vCPUs (Intel Xeon).", "Together these used 22 vCPU-minutes."]}}